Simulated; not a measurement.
{"formula": "CaPdGa5", "space_group": "P4/mmm", "property": "Bader charges", "method": {"name": "r²SCAN, with Bader's analysis of the density", "program": "our DFT code", "known_error": "In our tests on over 100 crystals, our DFT code's and VASP's mean charges of an element differed by 0.01 e in the median, and by about 0.3 e at most, in perchlorates, where our DFT code's match a calculation with all the electrons."}, "notes": ["Sites are numbered by element in the order of the structure's list, and are given only where an element's atoms differ by 0.05 e or more.", "A Bader charge is not an oxidation state: in a salt it's usually smaller, and in an alloy it also counts how the atoms share the space.", "Our own script averages the atoms' charges, and gives any maximum of the density on a bond between two like atoms of a non-metal or metalloid to those atoms.", "Electrons between the atoms, as in an electride, count as an atom's unless the density has a maximum there."], "structure": {"cell": {"a": 4.37, "c": 6.786}, "sites": [["Ca", "1a", 0, 0, 0], ["Pd", "1b", 0, 0, 0.5], ["Ga", "1c", 0.5, 0.5, 0], ["Ga", "4i", 0, 0.5, 0.2981]], "relaxed_in": "r²SCAN", "starting_structure": "a calculated one from the Alexandria database"}, "values": {"mean_charges_e": {"Ca": 1.26, "Pd": -0.96, "Ga": -0.06}, "charges_of_unlike_sites_e": {"Ga1": -0.39, "Ga2": 0.02}, "mean_basin_volumes_Å3": {"Ca": 12.6, "Pd": 20.1, "Ga": 19.4}}, "ground_state": {"method": "r²SCAN", "program": "our DFT code", "energy_above_hull_meV_per_atom": 87, "magnetic_order": "none"}, "run_times": {"this_property": ["Our DFT code, r²SCAN single point with Bader charges (7 atoms, 640 k-points): 17 s on 4 vCPUs (AMD EPYC)."]}}